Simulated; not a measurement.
{"formula": "CoIrF6", "space_group": "R-3", "property": "band gap", "method": {"name": "HSE06, without phonons or spin–orbit coupling", "program": "dft", "known_error": "In our tests on 44 magnetic insulators of 3d metals, HSE06 missed the measured gap, mostly an edge of absorption, by 0.7 eV on average, and was usually too wide."}, "notes": ["Whether the gap is direct is judged in the zone of the magnetic cell, which is twice as large as the crystal's primitive cell and folds its bands.", "HSE06 can hold up moments and open a false gap in a compound that is really a metal, as many with one d electron or a mixed valence are.", "Spin–orbit coupling, which is left out, may change this gap.", "An atomic sphere holds only a third to three quarters of a 4d or 5d ion's spin.", "The remaining notes are on the crystal's structure and ground state.", "The magnetic orders were compared without spin–orbit coupling, which is strong on Ir, and can change which is lowest.", "r²SCAN+U can choose the wrong magnetic order, or give one to a crystal that really has none."], "caution": "The crystal's structure or ground state is in some doubt; see the notes after the results.", "values": {"band_gap_eV": 1.92, "gap_type": "indirect", "least_direct_gap_eV": 2.0, "band_gap_with_spin_orbit_eV": null, "sizes_of_the_largest_moments_within_atomic_spheres_μB": {"Co": 2.64, "Ir": 0.54}}, "structure": {"cell": {"a": 5.02, "c": 13.694}, "sites": [["Co", "3a", 0, 0, 0], ["Ir", "3b", 0, 0, 0.5], ["F", "18f", -0.0098, 0.3477, 0.7512]], "relaxed_in": "r²SCAN+U (U = 2.3 eV on Co)", "starting_structure": "a calculated one from the Open Quantum Materials Database"}, "ground_state": {"method": "r²SCAN+U", "program": "dft", "energy_above_hull_meV_per_atom": 0, "band_gap_eV": 0.53, "band_gap_with_spin_orbit_eV": 0.35, "magnetic_order": "antiferromagnetic"}, "notes_on_the_results": {"notes": ["HSE06 with spin–orbit coupling isn't set up here for magnets. The change that the coupling makes in r²SCAN+U would leave a gap of 1.74 eV, but what it does to this partly filled shell there needn't hold in HSE06.", "The remaining notes are on the crystal's structure and ground state.", "In its magnetic order, a distortion strains the crystal by up to 1.2% and shifts atoms by up to 0.03 Å, which is averaged out in the structure that is given."]}, "run_times": {"this_property": ["HSE06 single point with band energies (16 atoms, 40 k-points, bands at 7 k-points, spin-polarised): 64 s on 16 vCPUs (AMD EPYC)."]}}